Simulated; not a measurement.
{"formula": "Ca2Cu4GeSb3", "space_group": "P-4m2", "property": "orbital make-up of the electronic states", "method": {"name": "r²SCAN, with Löwdin's projections of the states", "program": "our DFT code", "known_error": "In our tests on 61 crystals, our DFT code and VASP agreed within 0.05 eV on a centre and 1 point on a share nine times in ten, but another choice of orbitals often changes a share by 10 to 60% of itself, and typically moves a centre by 0.1 eV, or by 0.3 for an early metal's d and 0.7 for a metal's p."}, "notes": ["Our DFT code projects the states on free atoms' orbitals, made orthogonal by Löwdin's method, and our own script averages over energy, so counts and shares are approximate.", "A shell's centre is the mean energy of the middle 80% of its filled states, over all its element's atoms, and its marks are the means around their 10% and 90% points. Its count includes its share of the bonds, so a formally empty shell has one too.", "Energies are from the Fermi level, and states are counted down to −12 eV, or −17 for Ge 4s, Ge 4p, Sb 5s and Sb 5p. A shell may have gaps between its marks, so its centre is a mean and needn't be a level. Weight in a distant band can pull a mark far out, and the centre too.", "Densities of states are of both spins, and are converged to about 5%, except beside narrow peaks and in dips. Those at the Fermi level are averaged over about 0.1 eV, so beside a steep edge they take in its tail.", "The rest of the states lies in shells that aren't named, such as most elements' outer s, or in no orbital, as between the atoms. Most metals' empty p shells aren't projected on, so their neighbours' counts and shares take in part of that weight.", "The empty d shell of Ca is projected on for the shares, and not for the counts.", "The d shell of Ca is wide enough to take in part of the neighbours' states, so its weight at the Fermi level can be too high.", "These states are calculated without spin–orbit coupling, which would split Sb 5p."], "values": {"filled_shells": {"Cu 3d": {"electrons_per_atom": 9.8, "centre_eV": -3.26, "lower_mark_eV": -4.2, "upper_mark_eV": -2.1}, "Ge 4s": {"electrons_per_atom": 1.7, "centre_eV": -7.98, "lower_mark_eV": -11.3, "upper_mark_eV": -1.7}, "Ge 4p": {"electrons_per_atom": 3.1, "centre_eV": -3.29, "lower_mark_eV": null, "upper_mark_eV": -0.7}, "Sb 5s": {"electrons_per_atom": 1.7, "centre_eV": -9.86, "lower_mark_eV": -11.3, "upper_mark_eV": -4.4}, "Sb 5p": {"electrons_per_atom": 4.2, "centre_eV": -3.29, "lower_mark_eV": -5.7, "upper_mark_eV": -0.7}}, "states_at_the_fermi_level_per_eV_per_atom": 0.29, "mean_states_per_eV_per_atom_in_ranges_from_the_fermi_level": {"−1.5 to 0 eV": 0.44, "−0.3 to 0 eV": 0.36, "0 to 0.3 eV": 0.18, "0 to 1.5 eV": 0.15}, "shares_at_the_fermi_level_percent": {"Sb 5p": 44, "Cu 3d": 19, "Ca 3d": 13, "Ge 4p": 12, "Ge 4s": 3, "Sb 5s": 2, "the rest": 7}, "states_at_the_fermi_level_per_eV_per_atom_of_its_element": {"Ca 3d": 0.19, "Cu 3d": 0.14, "Ge 4s": 0.08, "Ge 4p": 0.35, "Sb 5s": 0.017, "Sb 5p": 0.43}}, "structure": {"cell": {"a": 4.313, "c": 10.925}, "sites": [["Ca", "2g", 0, 0.5, 0.2462], ["Cu", "1a", 0, 0, 0], ["Cu", "1b", 0.5, 0.5, 0], ["Cu", "2g", 0, 0.5, 0.6323], ["Ge", "1c", 0.5, 0.5, 0.5], ["Sb", "1d", 0, 0, 0.5], ["Sb", "2g", 0, 0.5, 0.8635]], "relaxed_in": "r²SCAN", "starting_structure": "a calculated one from the Alexandria database"}, "ground_state": {"method": "r²SCAN", "program": "our DFT code", "energy_above_hull_meV_per_atom": 40, "magnetic_order": "none"}, "notes_on_the_results": {"notes": ["Part of Ge 4p lies far down, among the s bands, which pull its lower mark down to −7.7 eV, so that isn't given as a value.", "Within 1.5 eV of the Fermi level the density of states, per eV and atom and averaged over about 0.1 eV, is highest (0.61) at the lower end of that range. Within 1.5 eV of the Fermi level it is lowest (0.10) at +1.10 eV."]}, "run_times": {"this_property": ["Our DFT code, r²SCAN single point with density of states, 2 runs (10 atoms, 256 k-points, 1,350-point k-mesh for the density of states): 29 to 38 s each on 16 vCPUs (AMD EPYC).", "Of these, the runs added for the analysis of the shells (methods run: r²SCAN) used 7.7 vCPU-minutes.", "Of these, the runs added for the analysis of the Fermi level (methods run: r²SCAN) used 10 vCPU-minutes.", "A calculation may also rest on runs that weren't added for it."]}}